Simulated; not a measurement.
{"formula": "CaMgZn2H8", "space_group": "P-3", "property": "refractive index and optical absorption", "method": {"name": "r²SCAN by independent particles, moved to HSE06's gap, without excitons, local fields, phonons or spin–orbit coupling", "program": "dft", "known_error": "In our tests on 54 crystals with direct gaps over 1.2 eV, it missed the refractive index measured below the gap by 3% on average, while Abbe numbers were about a quarter too high, and absorption near the edge was often only half the measured."}, "notes": ["Coordinates of k are in the reciprocal axes of the conventional cell.", "The remaining notes are on the crystal's structure and ground state.", "The gap in r²SCAN is typically 20 to 30% too narrow, by our tests."], "values": {"refractive_index_at_long_wavelengths": 1.94, "electronic_permittivity": 3.78, "refractive_index_at_589_nm": 2.01, "refractive_index_at_589_nm_by_polarisation": {"across c": 2.02, "along c": 1.98}, "birefringence_at_long_wavelengths": 0.036, "birefringence_at_589_nm": 0.045, "abbe_number": 21, "onset_of_direct_absorption_at_1_per_μm_eV": 4.79, "onset_above_band_gap_eV": 0.31, "onset_of_direct_absorption_at_10_per_μm_eV": 4.83, "direct_absorption_at_589_nm_per_μm": 0, "efficiency_of_an_ideal_solar_cell_0.5_μm_thick_by_direct_absorption_percent": 0.0}, "structure": {"cell": {"a": 4.778, "c": 6.742}, "sites": [["Ca", "1a", 0, 0, 0], ["Mg", "1b", 0, 0, 0.5], ["Zn", "2d", "1/3", "2/3", 0.2401], ["H", "2d", "1/3", "2/3", -0.0001], ["H", "6g", 0.0464, 0.3131, 0.3055]], "relaxed_in": "r²SCAN", "starting_structure": "a calculated one from the Alexandria database"}, "ground_state": {"method": "r²SCAN", "program": "dft", "energy_above_hull_meV_per_atom": 53, "magnetic_order": "none"}, "notes_on_the_results": {"notes": ["Every transition is moved up by 0.73 eV, which makes the least direct gap 4.79 eV, as in HSE06. The band gap in HSE06 is 4.48 eV, and without phonons nothing is absorbed between the two.", "The transition across r²SCAN's least direct gap, at a point near k = (0.09, 0.08, 0.12), is allowed: its Kane energy 2|p|²/m is 1.58 eV, as a mean over polarisations (2.3 across c and 0.08 along c).", "The polarisations' onsets lie close together: their spread, from where one reaches 1 per μm to where all do, is 0.03 eV.", "Up to 12 eV, the mean ε₂, smoothed by 0.1 eV, has a peak of 7.8 at 6.5 eV.", "The onsets share the error of HSE06's gap. In our tests on crystals other than halides to which it gave 4 to 6 eV, HSE06 missed 14 measured band gaps by 0.4 eV on average, nearly always too narrow, and 28 edges of absorption by as much, either way."]}, "run_times": {"this_property": ["HSE06 single point with band energies (12 atoms, 48 k-points, bands at 6 k-points): 11 s on 16 vCPUs (Intel Xeon).", "r²SCAN single point with independent-particle optics (12 atoms, 150 k-points, 75-point k-mesh for the optics, 63 bands, k·p interpolation between the k-points): 26 s on 4 vCPUs (Intel Xeon).", "r²SCAN single point with independent-particle optics (12 atoms, 150 k-points, 1 k-point for the optics, 25 empty bands): 10 s on 4 vCPUs (Intel Xeon).", "Together these used 5.3 vCPU-minutes."]}}